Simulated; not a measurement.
{"formula": "PbInAlCl6", "space_group": "P312", "property": "refractive index and optical absorption", "method": {"name": "r²SCAN with spin–orbit coupling, by independent particles, with the shift that would give HSE06's gap without the coupling, and without excitons, local fields or phonons", "program": "dft", "known_error": "In our tests it missed 15 measured gaps of compounds of Tl, Pb or Bi by 0.4 eV on average, mostly too low, and eight refractive indices were 4% too high."}, "notes": ["Each transition is smeared by 0.1 eV, which limits how well an onset is placed.", "In our tests on five halides of Tl or Pb, HSE06's gap with the coupling was 0.4 to 1.0 eV narrower than the measured one.", "The remaining notes are on the crystal's structure and ground state.", "Without spin–orbit coupling, the gap in r²SCAN+rVV10 of a halide of Tl or Pb is typically about 10% too narrow.", "With spin–orbit coupling a gap in r²SCAN+rVV10 is usually too narrow, so it needn't be nearer the real one than the gap without."], "values": {"refractive_index_at_long_wavelengths": 1.94, "electronic_permittivity": 3.75, "refractive_index_at_589_nm": 2.01, "refractive_index_at_589_nm_by_polarisation": {"across c": 2.04, "along c": 1.95}, "birefringence_at_long_wavelengths": 0.075, "birefringence_at_589_nm": 0.085, "abbe_number": 17, "onset_of_direct_absorption_at_1_per_μm_eV": 3.61, "onset_above_band_gap_eV": 0.2, "onset_of_direct_absorption_at_10_per_μm_eV": 3.79, "direct_absorption_at_589_nm_per_μm": 0, "efficiency_of_an_ideal_solar_cell_0.5_μm_thick_by_direct_absorption_percent": 0.9}, "structure": {"cell": {"a": 6.95, "c": 6.317}, "sites": [["Pb", "1a", 0, 0, 0], ["In", "1d", "1/3", "2/3", 0.5], ["Al", "1e", "2/3", "1/3", 0], ["Cl", "6l", 0.3914, 0.0645, 0.7816]], "relaxed_in": "r²SCAN+rVV10", "starting_structure": "a calculated one from the Alexandria database"}, "ground_state": {"method": "r²SCAN+rVV10", "program": "dft", "energy_above_hull_meV_per_atom": 95, "magnetic_order": "none"}, "notes_on_the_results": {"notes": ["Every transition is moved up by 0.48 eV, which without the coupling would make the least direct gap 4.15 eV, as in HSE06. The coupling narrows r²SCAN's least direct gap by 0.64 eV, to 3.04 eV, which the shift makes 3.51 eV. It narrows r²SCAN's band gap by 0.57 eV, and the same change turns the 3.98 eV in HSE06 into 3.41 eV.", "The polarisations' onsets lie close together: their spread, from where one reaches 1 per μm to where all do, is 0.07 eV.", "Up to 11 eV, the mean ε₂, smoothed by 0.1 eV, has 6 peaks, of which the lowest in energy and the most prominent are 1.3 at 3.9 eV, 3.3 at 4.7 eV, 4.1 at 5.3 eV and 3.8 at 6.9 eV.", "Without the coupling, by the same functional and shift, absorption would reach 1 per μm at 4.15 eV, which is 0.17 eV above its band gap of 3.98 eV; the index at 589 nm would be 1.98; the Abbe number would be 19.9; a film's efficiency would be 0.0%."]}, "run_times": {"this_property": ["r²SCAN single point, 2 runs (9 atoms): 17 s (150 k-points) and 18 s (4×4×4 k-mesh) on 4 vCPUs (Intel Xeon).", "r²SCAN single point with band energies, 2 runs (9 atoms, 4×4×4 k-mesh): 20 s (bands at 11 k-points) and 35 s (bands at 49 k-points) on 4 vCPUs (Intel Xeon).", "HSE06 single point with band energies (9 atoms, 3×3×3 k-mesh, bands at 7 k-points): 23 s on 16 vCPUs (Intel Xeon).", "r²SCAN+SOC single point with band energies (9 atoms, 4×4×4 k-mesh, with a search for the band edges over many further k-points): 14 s on 16 vCPUs (Intel Xeon).", "r²SCAN+SOC single point with independent-particle optics (9 atoms, 81 k-points, 5,184-point k-mesh for the optics, 166 bands): 4.0 min on 16 vCPUs (AMD EPYC).", "r²SCAN single point with independent-particle optics (9 atoms, 81 k-points, 5,184-point k-mesh for the optics, 83 bands): 2.0 min on 16 vCPUs (Intel Xeon).", "r²SCAN single point with independent-particle optics (9 atoms, 80 k-points, 83 bands, k·p interpolation between the k-points): 53 s on 4 vCPUs (Intel Xeon).", "Together these used 1.9 vCPU-hours."]}}